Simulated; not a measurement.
{"formula": "Ca3SiO4Cl2", "space_group": "P2_1/c", "property": "effective masses", "method": {"name": "r²SCAN without spin–orbit coupling or phonons, as the bare bands' conductivity masses, averaged over each edge's carriers at 300 K", "program": "The DFT code and BoltzTraP2 26.3.1", "known_error": "We have no test on bands as narrow as its holes', whose masses depend strongly on the functional, and whose real carriers often hop as small polarons, while in our tests the electrons' masses of 12 semiconductors were 8% off HSE06's."}, "notes": ["A carrier's mass is the harmonic mean over directions.", "The distance to the next band is the least at one k-point, among the states within 0.1 eV of the edge.", "Values are capped at 50 mₑ. A heavier mass is only rough, and the interpolation's noise can make it far too light.", "Coordinates of k are in the reciprocal axes of the conventional cell.", "The remaining notes are on the crystal's structure and ground state.", "The gap in r²SCAN is typically 20 to 30% too narrow, by our tests."], "structure": {"cell": {"a": 9.806, "b": 6.716, "c": 10.853, "beta": 105.72}, "sites": [["Ca", "4e", 0.0732, 0.2179, 0.388], ["Ca", "4e", 0.3038, 0.7412, 0.4548], ["Ca", "4e", 0.4198, 0.0422, 0.7282], ["Si", "4e", 0.3805, 0.2498, 0.4699], ["O", "4e", 0.2664, 0.0833, 0.8939], ["O", "4e", 0.2793, 0.0695, 0.4957], ["O", "4e", 0.4842, 0.1975, 0.3799], ["O", "4e", 0.4849, 0.1878, 0.1086], ["Cl", "4e", 0.0087, 0.203, 0.6243], ["Cl", "4e", 0.2173, 0.6767, 0.6826]], "relaxed_in": "r²SCAN", "starting_structure": "a measured one from the Crystallography Open Database"}, "values": {"electron_mass_mₑ": 0.63, "electron_masses_by_direction_mₑ": {"along b": 0.5, "at 5° from c": 0.69, "at 5° from the normal to the bc plane": 0.78}, "electron_density_of_states_mass_mₑ": 0.61, "effective_density_of_conduction_states_at_300_K_per_cm3": 1.2e+19, "conduction_bottom_at": "Γ", "distance_to_the_next_conduction_band_eV": 0.12, "hole_mass_mₑ": 3.0, "hole_masses_by_direction_mₑ": {"along c": 1.3, "along b": 4.7, "normal to the bc plane": "over 50"}, "hole_density_of_states_mass_mₑ": 5.0, "effective_density_of_valence_states_at_300_K_per_cm3": 2.8e+20, "valence_top_at": "zone-boundary point k = (0.5, 0, 0)", "distance_to_the_next_valence_band_eV": 0.0}, "ground_state": {"method": "r²SCAN", "program": "dft", "energy_above_hull_meV_per_atom": 0, "magnetic_order": "none"}, "notes_on_the_results": {"notes": ["The valence band comes within 0.02 eV of its top at Γ too.", "Holes, whose edge lies at the zone-boundary point k = (0.5, 0, 0): 1.29 mₑ along c, 4.65 along b and 2200 normal to the bc plane, with a harmonic mean of 3.02. Their band comes within 0.02 eV of that edge at Γ, where the gap counts as direct. Their density-of-states mass, with all bands and valleys, is 4.99 mₑ. At the edge's own wavevector, the next band lies 0.05 eV lower. Among the states within 0.1 eV of the edge, that vertical distance falls to zero."]}, "run_times": {"this_property": ["r²SCAN single point with band energies, 6 runs (40 atoms, 18 k-points): from 8 s (bands at 1 k-point) to 87 s (bands at 253 k-points) on 16 vCPUs (AMD EPYC), summing to 5.8 min.", "BoltzTraP2, band interpolation and Boltzmann transport (40 atoms, 10 bands, 438 irreducible k-points): 3 s on 4 vCPUs (Intel Xeon).", "Together these used 93 vCPU-minutes."]}}